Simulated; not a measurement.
{"formula": "Sr3La4O9", "space_group": "R3", "property": "lattice thermal conductivity", "of": {"temperature_K": 300}, "method": {"name": "the phonons' Boltzmann equation with three-phonon, four-phonon and isotope scattering, and wave-like tunnelling between branches, on forces from r²SCAN", "program": "The DFT code, phono3py 4.13 and FourPhonon 1.3, with our own scripts for the force constants", "known_error": "In our tests near 300 K, some in PBEsol, crystals that were too anharmonic for this method or had imaginary modes came out at 0.3 to 4 times the measured value."}, "notes": ["The crystal is taken as perfectly ordered, and any mixing of its elements on one kind of site, as in a solid solution, would usually lower the conductivity, and greatly if their masses differ widely.", "An element's sites are numbered in the order in which the structure lists them.", "Wavevectors q are in the reciprocal axes of the conventional cell.", "The remaining notes are on the crystal's structure and ground state.", "The gap in r²SCAN is typically 20 to 30% too narrow, by our tests."], "caution": "Some of these results are doubtful; see the notes after them.", "values": {"conductivity_W_per_m_K": null}, "structure": {"cell": {"a": 6.197, "c": 26.864}, "sites": [["Sr", "3a", 0, 0, 0], ["Sr", "3a", 0, 0, 0.1804], ["Sr", "3a", 0, 0, 0.5676], ["La", "3a", 0, 0, 0.3085], ["La", "3a", 0, 0, 0.4365], ["La", "3a", 0, 0, 0.7412], ["La", "3a", 0, 0, 0.8727], ["O", "9b", 0.0002, 0.6186, 0.1522], ["O", "9b", 0.0206, 0.6443, 0.0376], ["O", "9b", 0.0496, 0.3376, 0.9239]], "relaxed_in": "r²SCAN", "starting_structure": "a calculated one from the Alexandria database"}, "ground_state": {"method": "r²SCAN", "program": "dft", "energy_above_hull_meV_per_atom": 113, "magnetic_order": "none"}, "notes_on_the_results": {"notes": ["The conductivity isn't settled, since at 300 K the calculated widths of its phonons are on average 26.4% of their frequencies, counting none as over 100%, and we trust this perturbation theory only up to 8%. Without four-phonon scattering, whose calculated rates are unsure once they are so high, the mean width would be 14.9%. The fitted force constants give no imaginary phonon.", "The solution itself came to 0.78 W/(m K), as a mean over directions. That and the figures below may be far off, and count as no values. In our tests, crystals that were too anharmonic mostly came out at 0.4 to 0.9 times their measured conductivities, but CuI at 4 times. The force constants were fitted to the forces in 92 randomly displaced supercells, with Born charges found by perturbation theory with r²SCAN.", "By direction, the solution came to 0.84 W/(m K) in the plane of a and b, and 0.66 along c.", "The heat capacity is 1.97 MJ/(m³ K). In displacements as large as classical thermal motion's, the cubic forces are 16% of the harmonic ones. The strongest bonds set that figure, which says little of a loosely held atom. Over all the modes, most of which carry little heat, the phonons' widths are on average 26.4% of their frequencies, and would be 14.9% without four-phonon scattering. Four-phonon collisions make 30% of the scattering of those that carry the heat.", "Half of the heat is carried by phonons below 178 cm⁻¹, and nine tenths below 460, in a spectrum that reaches 597. Half is carried by free paths of over 0.37 nm, in modes that hold 8.7% of the heat capacity. Half is carried by phonons that are faster than 1.5 km/s, and half by those that live longer than 0.25 ps. These medians follow whichever modes still carry the heat, so more scattering can raise them.", "By frequency, in steps of 50 cm⁻¹ from zero, the shares of the heat are 17, 10, 13, 15, 5, 6, 7, 5, 8 and 8%, with 5% above 500. By branch, counted from the lowest at each wavevector, the first 6 carry 3, 9, 2, 6, 1 and 1%, and the other 42 together 78%.", "These are the 8 modes with the largest shares of the heat on this mesh of 441 wavevectors, each with its number of equivalent wavevectors, its frequency, speed and lifetime, and their joint share: branch 2 at q = (0, 1/7, 1/3), ×6, 27 cm⁻¹, 2.7 km/s, 1.4 ps, 2.4%; branch 4 at q = (1/7, 0, 0), ×6, 46 cm⁻¹, 4.5 km/s, 0.36 ps, 2.0%; branch 2 at q = (1/7, 0, 0), ×6, 22 cm⁻¹, 2.5 km/s, 0.98 ps, 1.7%; branch 4 at q = (1/7, 0, 1/3), ×6, 49 cm⁻¹, 4.6 km/s, 0.34 ps, 1.6%; branch 2 at q = (1/7, 0, 1/3), ×6, 24 cm⁻¹, 2.9 km/s, 0.68 ps, 1.3%; branch 4 at q = (0, 1/7, 1/3), ×6, 47 cm⁻¹, 4.0 km/s, 0.28 ps, 1.0%; branch 1 at q = (0, 1/7, 1/3), ×6, 24 cm⁻¹, 2.6 km/s, 0.56 ps, 0.8%; branch 45 at q = (1/7, 0, 2/3), ×6, 434 cm⁻¹, 6.2 km/s, 0.21 ps, 0.8%. The modes nearest Γ also stand for the longer waves that the mesh misses, so their shares, and those of the lowest frequencies, depend on the mesh. The four-phonon rates are sampled at random, so the lifetime and share of a mode that is scattered mostly that way can be far off.", "It would be 14% higher without four-phonon scattering, the same with one isotope of each element, and the same by relaxation times, which treat every collision as resisting the flow. Tunnelling between modes gives 80% of it, or 0.63 W/(m K), which is left out of the shares of the heat above. In grains of 100 nm, whose walls scatter every phonon, it is 0.78 W/(m K), or 100% as much. That includes 0.63 W/(m K) of tunnelling, which was calculated again with the walls' scattering added to the modes' widths. Of the heat in those grains, tunnelling aside, half is carried below 178 cm⁻¹ and nine tenths below 460, and the lowest three branches carry 14%. With tunnelling, the conductivity within such a grain is 0.84 W/(m K) along a, 0.84 along b and 0.66 along c. Tunnelling isn't calculated again for the mean values without four-phonon scattering and with one isotope of each element, but is held at 0.63 W/(m K).", "By the fitted force constants, the lowest optical mode at Γ is 41 cm⁻¹, with 57% of its kinetic energy on O (48% on O1), 24% on La (14% on La3) and 19% on Sr; and the lowest mode of the waves that double the cell, at q = (0, 0, 3/2), is 14 cm⁻¹, moving the atoms mostly perpendicular to c, with 40% of its kinetic energy on O (29% on O1), 37% on La (21% on La4) and 23% on Sr (13% on Sr2). Under 40 cm⁻¹ the fit can be off by tens of cm⁻¹, and can hide a weak instability. A mode can be low because its atoms are heavy, so these shares needn't show which atom is held most loosely.", "At 300 K its phonons are strongly damped. Heat then also shifts their frequencies, which is left out, and can change the value by a third or more.", "In its harmonic spectrum, by frozen waves, a mode at Γ or on the zone's boundary is too soft, beside the calculation's noise, to be sure of its frequency or that it's real.", "The remaining notes are on the crystal's structure and ground state.", "Another structure of this formula, one from the Materials Project in space group Cc, lies 74 meV per atom below the crystal."]}, "run_times": {"this_property": ["Drawing of randomly displaced supercells: 2 s on 4 vCPUs (AMD EPYC).", "r²SCAN single point, 74 runs: from 9 s (64 atoms, 4 k-points) to 24 s (80 atoms, 6 k-points) on 16 vCPUs (AMD EPYC), summing to 17 min.", "r²SCAN single point, 22 runs: from 16 s (48 atoms, 4 k-points) to 28 s (80 atoms, 2 k-points) on 4 vCPUs (AMD EPYC), summing to 8.2 min.", "r²SCAN DFPT permittivity and Born charges with their ground state (16 atoms, 32 k-points, further k-points of its own for the field's response): 15 s on 16 vCPUs (AMD EPYC).", "phono3py and FourPhonon, phonon Boltzmann transport with three-phonon scattering and randomly sampled four-phonon processes, after a fit of force constants to given forces (16 atoms, 441 three-phonon q-points): 9.6 min on 16 vCPUs (AMD EPYC).", "Together these used 7.8 vCPU-hours."]}}